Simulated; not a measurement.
{"formula": "Ca3Pd8Au", "space_group": "R3m", "property": "electric field gradients and quadrupole couplings", "method": {"name": "r²SCAN", "program": "our DFT code", "known_error": "These runs use's own PAW data, which differ from the ground state's."}, "notes": ["The gradients are for atoms at rest. Vzz is the tensor's principal value of largest size. A coupling is the size of eQVzz/h, for the isotope's tabulated quadrupole moment Q (Stone, IAEA, INDC(NDS)-0833, 2021). A site's number counts its element's sites in the structure's order.", "Spin–orbit coupling is left out, which can move the gradients at and beside Au. In our tests it moved some heavy elements' by next to nothing, and Bi's in Bi₂Se₃ by over half."], "caution": "Some of these results are doubtful; see the notes after them.", "structure": {"cell": {"a": 5.358, "c": 26.302}, "sites": [["Ca", "3a", 0, 0, 0], ["Ca", "3a", 0, 0, 0.1302], ["Ca", "3a", 0, 0, 0.5158], ["Pd", "3a", 0, 0, 0.3181], ["Pd", "3a", 0, 0, 0.8184], ["Pd", "9b", 0.167, 0.833, 0.4013], ["Pd", "9b", 0.1668, 0.8332, 0.9021], ["Au", "3a", 0, 0, 0.6364]], "relaxed_in": "r²SCAN", "starting_structure": "a calculated one from the Alexandria database"}, "values": {"sites": {"Ca1": {"Vzz_1e21_V_per_m2": 1.24, "asymmetry": 0.0, "isotope": "43Ca", "quadrupole_coupling_size_MHz": 1.22, "highest_NQR_line_MHz": 0.262}, "Ca2": {"Vzz_1e21_V_per_m2": 0.17, "asymmetry": 0.0, "isotope": "43Ca", "quadrupole_coupling_size_MHz": 0.167, "highest_NQR_line_MHz": 0.036}, "Ca3": {"Vzz_1e21_V_per_m2": 0.04, "asymmetry": 0.0, "isotope": "43Ca", "quadrupole_coupling_size_MHz": 0.04, "highest_NQR_line_MHz": 0.008}, "Pd1": {"Vzz_1e21_V_per_m2": -2.35, "asymmetry": 0.0, "isotope": "105Pd", "quadrupole_coupling_size_MHz": 37.5, "highest_NQR_line_MHz": 11.3}, "Pd2": {"Vzz_1e21_V_per_m2": -9.03, "asymmetry": 0.0, "isotope": "105Pd", "quadrupole_coupling_size_MHz": 144, "highest_NQR_line_MHz": 43.2}, "Pd3": {"Vzz_1e21_V_per_m2": -6.42, "asymmetry": 0.94, "isotope": "105Pd", "quadrupole_coupling_size_MHz": 102, "highest_NQR_line_MHz": 27.4}, "Pd4": {"Vzz_1e21_V_per_m2": -7.1, "asymmetry": 0.58, "isotope": "105Pd", "quadrupole_coupling_size_MHz": 113, "highest_NQR_line_MHz": 32.1}, "Au": {"Vzz_1e21_V_per_m2": -2.31, "asymmetry": 0.0, "Vzz_axis": "along c (towards a neighbouring Ca)", "isotope": "197Au", "quadrupole_coupling_size_MHz": 30.5, "highest_NQR_line_MHz": 15.3}}}, "ground_state": {"method": "r²SCAN", "program": "our DFT code", "energy_above_hull_meV_per_atom": 20, "magnetic_order": "none"}, "notes_on_the_results": {"notes": ["By Löwdin's projections in our DFT code, Au's d orbitals hold 9.77 electrons, and dxy + dx²−y² − (dxz + dyz)/2 − dz² is 0.00, with z along the axis of Vzz. These counts move charge from anions to cations, so they compare only between sites with like neighbours, and to about 0.03 electron. A positive imbalance makes Vzz more positive, but uneven p orbitals, which aren't counted, often outweigh it.", "The gradient at Pd1, Pd2, Pd3 and Pd4 is what is left of large parts that cancel. In our repeats of gradients over 0.3 × 10²¹ V/m² that passed our other checks, our DFT code's and VASP's sizes differed by over a quarter at 3 of 36 sites of Pd.", "The gradient at Au is less sure than the known error says. Those of linear gold(I) were 11 to 38% too small, and those of square-planar gold(III) up to 1.9 mm/s off, most of all where the measured one is near zero.", "At Ca1, Ca2, Ca3, Pd1, Pd2, Pd3 and Pd4, a coarser mesh of k-points may change the gradient by up to a quarter, or by 0.04 × 10²¹ V/m² where it is small.", "Where the asymmetry is near 1, Vzz's sign and axis say little."]}, "run_times": {"this_property": ["Our DFT code, r²SCAN single point with electric field gradients (12 atoms, 864 k-points): 42 s on 4 vCPUs (AMD EPYC).", "Our DFT code, r²SCAN single point with electric field gradients on a coarser k-mesh as a check (12 atoms, 500 k-points): 71 s on 4 vCPUs (Intel Xeon).", "Our DFT code, r²SCAN single point (12 atoms, 500 k-points): 61 s on 4 vCPUs (AMD EPYC).", "Together these used 12 vCPU-minutes."]}}